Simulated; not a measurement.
{"formula": "NiPd3Zn12", "space_group": "P4/mmm", "property": "orbital make-up of the electronic states", "method": {"name": "r²SCAN, with Löwdin's projections of the states", "program": "our DFT code", "known_error": "In our tests on 61 crystals, our DFT code and VASP agreed within 0.05 eV on a centre and 1 point on a share nine times in ten, but another choice of orbitals often changes a share by 10 to 60% of itself, and typically moves a centre by 0.1 eV, or by 0.3 for an early metal's d and 0.7 for a metal's p."}, "notes": ["Our DFT code projects the states on free atoms' orbitals, made orthogonal by Löwdin's method, and our own script averages over energy, so counts and shares are approximate.", "A shell's centre is the mean energy of the middle 80% of its filled states, over all its element's atoms, and its marks are the means around their 10% and 90% points. Its count includes its share of the bonds, so a formally empty shell has one too.", "In our tests against measurement (in arXiv:1505.05245 and arXiv:2007.11150), r²SCAN put the d states of Zn and Cd 1.6 to 3.2 eV too high.", "Energies are from the Fermi level, and states are counted down to −12 eV, or −17 for Zn 3d. A shell may have gaps between its marks, so its centre is a mean and needn't be a level. Weight in a distant band can pull a mark far out, and the centre too.", "Densities of states are of both spins, and are converged to about 5%, except beside narrow peaks and in dips. Those at the Fermi level are averaged over about 0.1 eV, so beside a steep edge they take in its tail."], "caution": "Some of these results are doubtful; see the notes after them.", "values": {"filled_shells": {"Ni 3d": {"electrons_per_atom": 9.1, "centre_eV": -1.8, "lower_mark_eV": -3.0, "upper_mark_eV": -0.8}, "Pd 4d": {"electrons_per_atom": 9.6, "centre_eV": -3.61, "lower_mark_eV": -5.7, "upper_mark_eV": -2.2}, "Zn 3d": {"electrons_per_atom": 10.0, "centre_eV": -7.82, "lower_mark_eV": -8.4, "upper_mark_eV": -7.2}}, "states_at_the_fermi_level_per_eV_per_atom": 0.29, "mean_states_per_eV_per_atom_in_ranges_from_the_fermi_level": {"−1.5 to 0 eV": 0.42, "−0.3 to 0 eV": 0.31, "0 to 0.3 eV": 0.3, "0 to 1.5 eV": 0.22}, "shares_at_the_fermi_level_percent": {"Ni 3d": 12, "Pd 4d": 10, "Zn 3d": 2, "the rest": 77}, "states_at_the_fermi_level_per_eV_per_atom_of_its_element": {"Ni 3d": 0.55, "Pd 4d": 0.15, "Zn 3d": 0.007}}, "structure": {"cell": {"a": 3.794, "c": 15.053}, "sites": [["Ni", "1a", 0, 0, 0], ["Pd", "1b", 0, 0, 0.5], ["Pd", "2g", 0, 0, 0.2447], ["Zn", "1c", 0.5, 0.5, 0], ["Zn", "1d", 0.5, 0.5, 0.5], ["Zn", "2h", 0.5, 0.5, 0.2455], ["Zn", "4i", 0, 0.5, 0.1169], ["Zn", "4i", 0, 0.5, 0.3724]], "relaxed_in": "r²SCAN", "starting_structure": "a calculated one from the Alexandria database"}, "ground_state": {"method": "r²SCAN", "program": "our DFT code", "energy_above_hull_meV_per_atom": 28, "magnetic_order": "none"}, "notes_on_the_results": {"notes": ["Within 1.5 eV of the Fermi level the density of states, per eV and atom and averaged over about 0.1 eV, is highest (0.57) at −1.40 eV. Within 1.5 eV of the Fermi level it is lowest (0.17) at +1.35 eV.", "The rest of the states lies in shells that aren't named, such as most elements' outer s, or in no orbital, as between the atoms. At the Fermi level it is so large that the named shells are a poor description. Most metals' empty p shells aren't projected on, so their neighbours' counts and shares take in part of that weight."]}, "run_times": {"this_property": ["Our DFT code, r²SCAN single point with density of states (16 atoms, 243 k-points, 1,445-point k-mesh for the density of states): 24 s on 16 vCPUs (AMD EPYC)."]}}